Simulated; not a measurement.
{"formula": "KNO2", "space_group": "P2_1/c", "property": "lattice thermal conductivity", "of": {"temperature_K": 600}, "method": {"name": "the phonons' Boltzmann equation with three-phonon, four-phonon and isotope scattering, and wave-like tunnelling between branches, on forces from r²SCAN", "program": "The DFT code, phono3py 4.13 and FourPhonon 1.3, with our own scripts for the force constants", "known_error": "In our tests near 300 K, some in PBEsol, crystals that were too anharmonic for this method or had imaginary modes came out at 0.3 to 4 times the measured value."}, "notes": ["The crystal is taken as perfectly ordered, and any mixing of its elements on one kind of site, as in a solid solution, would usually lower the conductivity, and greatly if their masses differ widely.", "An element's sites are numbered in the order in which the structure lists them.", "Wavevectors q are in the reciprocal axes of the conventional cell.", "The remaining notes are on the crystal's structure and ground state.", "The gap in r²SCAN is typically 20 to 30% too narrow, by our tests."], "caution": "Some of these results are doubtful; see the notes after them.", "structure": {"cell": {"a": 4.384, "b": 9.725, "c": 6.925, "beta": 107.47}, "sites": [["K", "4e", 0.0842, 0.1384, 0.285], ["N", "4e", 0.4275, 0.5909, 0.6806], ["O", "4e", 0.2965, 0.0888, 0.6953], ["O", "4e", 0.3461, 0.7029, 0.5892]], "relaxed_in": "r²SCAN", "starting_structure": "a calculated one from the Materials Project"}, "values": {"conductivity_W_per_m_K": null}, "ground_state": {"method": "r²SCAN", "program": "dft", "energy_above_hull_meV_per_atom": 16, "magnetic_order": "none"}, "notes_on_the_results": {"notes": ["The conductivity isn't settled, since at 600 K the calculated widths of its phonons are on average 95.6% of their frequencies, counting none as over 100%, and we trust this perturbation theory only up to 8%. Without four-phonon scattering, whose calculated rates are unsure once they are so high, the mean width would be 25.4%. The fitted force constants give no imaginary phonon.", "The solution itself came to 2.25 W/(m K), as a mean over directions. That and the figures below may be far off, and count as no values. In our tests, crystals that were too anharmonic mostly came out at 0.4 to 0.9 times their measured conductivities, but CuI at 4 times. The force constants were fitted to the forces in 86 randomly displaced supercells, with Born charges found by perturbation theory with r²SCAN.", "By direction, the solution came to 2.01 W/(m K) along a, 2.30 along b and 1.23 along c, and its principal values are 0.18, 2.30 and 4.26. The lowest lies 30° from c.", "The heat capacity is 2.08 MJ/(m³ K). In displacements as large as classical thermal motion's, the cubic forces are 28% of the harmonic ones. The strongest bonds set that figure, which says little of a loosely held atom. Over all the modes, most of which carry little heat, the phonons' widths are on average 95.6% of their frequencies, and would be 25.4% without four-phonon scattering. Four-phonon collisions make 97% of the scattering of those that carry the heat.", "Half of the heat is carried by phonons below 26 cm⁻¹, and nine tenths below 139, in a spectrum that reaches 1357 and whose widest gap runs from 227 to 820. Half is carried by free paths of over 0.06 nm, in modes that hold 0.52% of the heat capacity. Half is carried by phonons that are faster than 1.9 km/s, and half by those that live longer than 0.02 ps. These medians follow whichever modes still carry the heat, so more scattering can raise them. Those figures are of the mean over directions. In the worst one, half of the heat is carried by modes that hold 0.23% of the heat capacity, and the carriers' velocities have a median component that way of 1.2 km/s, and their lifetimes a median of 0.03 ps. In the best, those are 0.62%, 1.3 km/s and 0.01 ps.", "By frequency, in steps of 20 cm⁻¹ from zero, the shares of the heat are 36, 28, 8, 3, 4, 7, 5, 3 and 2%, with 5% above 180. By branch, counted from the lowest at each wavevector, the first 6 carry 24, 30, 13, 3, 1 and 1%, and the other 42 together 28%.", "These are the 8 modes with the largest shares of the heat on this mesh of 455 wavevectors, each with its number of equivalent wavevectors, its frequency, speed and lifetime, and their joint share: branch 2 at q = (1/13, 0, 0), ×2, 16 cm⁻¹, 2.7 km/s, 0.19 ps, 4.2%; branch 2 at q = (0, 1/5, 0), ×2, 20 cm⁻¹, 2.8 km/s, 0.13 ps, 4.0%; branch 1 at q = (0, 1/5, 0), ×2, 14 cm⁻¹, 1.9 km/s, 0.26 ps, 3.7%; branch 2 at q = (1/13, 0, −1/7), ×2, 18 cm⁻¹, 2.5 km/s, 0.15 ps, 3.5%; branch 2 at q = (1/13, 1/5, −1/7), ×4, 18 cm⁻¹, 2.2 km/s, 0.09 ps, 2.9%; branch 2 at q = (0, 0, 1/7), ×2, 11 cm⁻¹, 1.5 km/s, 0.32 ps, 2.8%; branch 3 at q = (0, 1/5, 0), ×2, 25 cm⁻¹, 3.2 km/s, 0.07 ps, 2.7%; branch 2 at q = (1/13, 1/5, 0), ×4, 19 cm⁻¹, 2.2 km/s, 0.09 ps, 2.6%. The modes nearest Γ also stand for the longer waves that the mesh misses, so their shares, and those of the lowest frequencies, depend on the mesh. The four-phonon rates are sampled at random, so the lifetime and share of a mode that is scattered mostly that way can be far off.", "It would be 10% higher without four-phonon scattering, the same with one isotope of each element, and the same by relaxation times. Tunnelling between modes gives 100% of it, or 2.2 W/(m K), which is left out of the shares of the heat above. In grains of 100 nm, whose walls scatter every phonon, it is 2.25 W/(m K), or 100% as much. That includes 2.2 W/(m K) of tunnelling, which was calculated again with the walls' scattering added to the modes' widths. Of the heat in those grains, tunnelling aside, half is carried below 26 cm⁻¹ and nine tenths below 139, and the lowest three branches carry 67%. With tunnelling, the conductivity within such a grain is 2.01 W/(m K) along a, 2.30 along b and 1.23 along c. Tunnelling isn't calculated again for the mean values without four-phonon scattering and with one isotope of each element, but is held at 2.2 W/(m K).", "By the fitted force constants, the lowest optical mode at Γ is 51 cm⁻¹, moving the atoms mostly along a, with 54% of its kinetic energy on K, 35% on O (33% on O2) and 10% on N; and the lowest mode of the waves that double the cell, at q = (1/2, 0, 0), is 28 cm⁻¹, with 56% of its kinetic energy on O (31% on O1 and 26% on O2), 23% on N and 21% on K. Under 40 cm⁻¹ the fit can be off by tens of cm⁻¹, and can hide a weak instability. A mode can be low because its atoms are heavy, so these shares needn't show which atom is held most loosely.", "At 600 K its phonons are strongly damped. Heat then also shifts their frequencies, which is left out, and can change the value by a third or more. The widths and the four-phonon share may be too high, and the conductivity too low, since the crystal has stiff bonds, with phonons up to 1357 cm⁻¹, and where such bonds swing, as in a molecular ion, this method can overstate four-phonon scattering.", "In its harmonic spectrum, by frozen waves, a mode at Γ or on the zone's boundary is too soft, beside the calculation's noise, to be sure of its frequency or that it's real."]}, "run_times": {"this_property": ["Drawing of randomly displaced supercells: 2 s on 4 vCPUs (AMD EPYC).", "r²SCAN single point, 58 runs: from 6 s (80 atoms, 4 k-points) to 18 s (80 atoms, 2×2×2 k-mesh) on 16 vCPUs (AMD EPYC), summing to 8.5 min.", "r²SCAN single point, 32 runs: from 10 s (80 atoms, 1 k-point) to 19 s (80 atoms, 2 k-points) on 4 vCPUs (AMD EPYC), summing to 7.0 min.", "r²SCAN DFPT permittivity and Born charges with their ground state (16 atoms, 40 k-points, further k-points of its own for the field's response): 12 s on 16 vCPUs (AMD EPYC).", "phono3py and FourPhonon, phonon Boltzmann transport with three-phonon scattering and randomly sampled four-phonon processes, after a fit of force constants to given forces (16 atoms, 455 three-phonon q-points): 6.5 min on 16 vCPUs (AMD EPYC).", "Together these used 4.5 vCPU-hours."]}}